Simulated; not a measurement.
{"formula": "BaAuUTe3", "space_group": "Cmcm", "property": "band gap", "method": {"name": "HSE06, without phonons or spin–orbit coupling", "program": "dft", "known_error": "We have no test on such magnets, and in our tests on four magnetic dioxides of actinides HSE06 missed the measured gap by 0.3 eV on average."}, "notes": ["The least direct gap is taken within one spin.", "HSE06 with spin–orbit coupling isn't set up here for magnets.", "Spin–orbit coupling, which is left out, splits a partly filled f shell, and may change this gap markedly.", "Coordinates of k are in the reciprocal axes of the conventional cell.", "The remaining notes are on the crystal's structure and ground state.", "A partly filled 5f shell has several states in r²SCAN, and a calculation can end in one that is up to 0.1 eV per atom above the lowest, with another gap and another ranking of the magnetic orders. In our tests, r²SCAN's volumes for metals with moments on uranium ran from 4% too small to 7% too large.", "DFT can miss strong correlation in the 5f bands of uranium, so the real states at the Fermi level may be quite different.", "r²SCAN+rVV10 can give a metal moments that are too large, or that the real one lacks, and can choose the wrong order."], "caution": "The crystal's structure or ground state is in some doubt; see the notes after the results.", "values": {"band_gap_eV": 0.48, "gap_type": "indirect", "valence_top_at": "Γ", "conduction_bottom_at": "zone-boundary point k = (0, 1, 0)", "least_direct_gap_eV": 0.73, "least_direct_gap_at": "zone-boundary point k = (0, 1, 0)", "band_gap_with_spin_orbit_eV": null}, "structure": {"cell": {"a": 4.492, "b": 15.046, "c": 11.595}, "sites": [["Ba", "4c", 0, 0.2448, 0.25], ["Au", "4c", 0, 0.5342, 0.25], ["U", "4a", 0, 0, 0], ["Te", "4c", 0, 0.9206, 0.25], ["Te", "8f", 0, 0.3572, 0.5573]], "relaxed_in": "r²SCAN+rVV10", "starting_structure": "a calculated one from the Alexandria database"}, "ground_state": {"method": "r²SCAN+rVV10", "program": "dft", "energy_above_hull_meV_per_atom": 23, "band_gap_eV": 0.0, "band_gap_with_spin_orbit_eV": 0.0, "magnetic_order": "ferromagnetic", "kind_of_order_is_decided_in_this_method": false}, "notes_on_the_results": {"notes": ["Both edges belong to the majority spin.", "The remaining notes are on the crystal's structure and ground state.", "The ground state's moments on uranium are the spins alone, without the orbital moments that spin–orbit coupling brings. The real moments on uranium, and their order, may be quite different, and in many such metals they vanish.", "The magnetic order is undecided, since the lowest states are too close to rank with confidence.", "The ground state's bands, in r²SCAN+rVV10, touch or overlap only slightly, and that functional can close a real gap."]}, "run_times": {"this_property": ["HSE06 single point with band energies, with its SCF unconverged, 2 runs (12 atoms, 48 k-points, bands at 5 k-points, spin-polarised): 88 s to 2.2 min each on 32 vCPUs (AMD EPYC).", "PBEsol+U single point, 2 runs (12 atoms, 10 k-points, spin-polarised): 10 s to 2.3 min each on 4 vCPUs (AMD EPYC).", "PBEsol+U search for the lowest filling of the orbitals (12 atoms, 10 k-points, spin-polarised, light settings): 1.9 min on 4 vCPUs (AMD EPYC).", "HSE06 single point with band energies, 2 runs (12 atoms, 48 k-points, spin-polarised): 6.9 min (bands at 5 k-points) and 8.2 min (bands at 7 k-points) on 32 vCPUs (AMD EPYC).", "Together these used 10 vCPU-hours."]}}